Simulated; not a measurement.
{"step": "IrCl(CO)3* → Ir(CO)3* + Cl*", "covered_by": "Cl*, 12 in the cell, or 7.6 a nm²", "face": "IrSi(011)", "about": "Part of a network of reactions for the thermal atomic layer deposition of IrSi on itself. The slab was cut from the crystal at rev-vdW-DF2's lattice (a = 5.556, b = 3.295, c = 6.265 Å), and is 7.4 Å thick, with its lowest 50% of atoms held and Si outermost. In rev-vdW-DF2 it had the lowest surface energy, by only 1 to 3%, of 38 endings of 9 low-index faces that aren't polar, each in its smallest cell, at chemical potentials midway between those of the film's equilibria with its two neighbouring solids. In rev-vdW-DF2's tests of this slab with Cl, CO and an adatom, a finer k-mesh than the energies' moved an energy of adsorption by up to 0.03 eV (1.6%), and more held layers by 0.07 eV (4.1%), where the percentages are of those energies' mean size.", "method": "Plane-wave PAW DFT in our DFT code. rev-vdW-DF2 made the structures and vibrations, from starts that learned potentials proposed, and r²SCAN+rVV10, optB88-vdW and RPBE are single points on those structures. optB88-vdW is close kin to rev-vdW-DF2, so their agreement shows little. RPBE has no dispersion, so it binds large fragments too weakly, to the slab and to each other. A star marks what is adsorbed. Energies are electronic, with no zero-point energy unless they say so. PET-MAD ran with D3 dispersion. The slab is Ir48Si48, with its lowest 48 atoms held, in a cell of 1.57 nm² by 25 Å, with a dipole correction. Its k-mesh is 2×2 shifted for structures and 2×2 shifted for energies, which are extrapolated from a Gaussian smearing of 0.2 eV. Each energy had a search for lower electronic states. rev-vdW-DF2's also tested for a magnet, and the other methods have spin only where it found one. In a bond or a structure the slab's atoms are marked (s) and the layer's (l), and z is from the slab's highest atom under the layer alone. Atoms count as bonded within 1.22 times the sum of their covalent radii plus 0.1 Å, and hollows of different stacking aren't told apart. Wavenumbers are with the slab held still, so by the reduced mass the stretch of a bond to one of its atoms is too low, by up to about half where that atom is much the lighter. The layer is held still too, so the stretch of a heavy atom's bond to one of its light atoms can be several times too low. The layer's copies are spectators, and whatever the equation names is added to them. Every structure has that same count, which stay whole on the slab but are arranged anew, and its energy is taken against the layer alone, as its own search arranged it, which needn't be the lowest way. What is added can squeeze the spectators into the rest of a small cell, which can cost more than on a wide face at this coverage. Only a metal atom that is added, bare or in a complex, may bond to spectators, and not if one of its ligands is their like. Any other bond to one counts as another species, and so as another step. Whether such a layer would form, or last at a process's temperature, isn't tested here. Each reactant and product is at its lowest found, in a cell of its own with the whole layer. But IrCl(CO)3* was sought by landing the free molecule, so a lower form may lie behind a barrier. A path may pass through such a form, and the values still count from the given one.", "the_layer_alone_in_rev-vdW-DF2": {"copies_by_their_bonds": {"Cl to 1 Si": 8, "Cl to 2 Ir": 4}}, "search": "The learned potential PET-MAD began 18 scans and 40 guesses with the bonds half made, tried tops in 64 further arrangements of the spectators, and refined the lowest. Another search began from a low pose of IrCl(CO)3* that DFT had relaxed, and DFT also tried pulling that apart. DFT tried only the lowest few paths, and a lower one may exist. Moves between sites, of the spectators too, are taken to be faster than the step.", "known_errors": ["Against 15 barriers of small molecules on Ru, Rh, Ir and NiAl, derived from measurements (three are those of functionals that match molecular beams, one of them RPBE), the mean absolute error was 0.41 eV (46% of the mean size) in rev-vdW-DF2, 0.50 (55%) in r²SCAN+rVV10, 0.35 (39%) in optB88-vdW and 0.16 (18%) in RPBE. On average rev-vdW-DF2 put the 7 from the gas 0.56 eV (77%) too low, the 5 splittings on the surface 0.29 eV (31%) too low and the 3 recombinations 0.28 eV (22%) too high. In rev-vdW-DF2, 29 differences between them of over 0.2 eV (0.87 on average) were 58% off, and 86% had the right sign. So rev-vdW-DF2 missed our pass mark (0.2 eV and 25%, with differences under 50% off and 85% right in sign). RPBE met it. Trends between faces are barely tested. No measured case had a halogen, a precursor or a large ligand, or was on Mo or a silicide.", "In all 26 whole reactions that were checked against tabulated enthalpies (of metal halides, carbonyls and RuO₄), all four methods put the way from the gaseous precursor to the film too far uphill, by a mean 1.6 to 1.9 eV a molecule (47% to 57% of the mean size). Their spread doesn't show this error, and how it's shared among the steps is unknown.", "That check is of clean faces. Among spectators only two values were checked, water's binding among O on Ru and CO's barrier to burning among O on Rh (with 0.44 of a layer, against the measured 0.5), and the mean absolute error was 0.18 eV (20% of the mean size) in rev-vdW-DF2, 0.33 (37%) in r²SCAN+rVV10, 0.18 (21%) in optB88-vdW and 0.27 (30%) in RPBE. These are too few for a pass.", "A lower arrangement may exist. A fragment that is no step's reactant has seldom had such a start.", "Of 161 random states and tops on covered faces, a search twice as long from another seed found one lower by over 0.1 eV for 29 (18%), by 1.12 eV at most, and only a higher one for 25. It found one for 1 of the 2 that had none.", "In 14 random cases with no spin in the narrower cells, VASP's r²SCAN+rVV10 gave the saddles' heights over their two ends within 0.008 eV of this program's on average (1.0% of their mean size), and 0.04 eV at worst."], "outcome": "The top is a saddle that was converged on DFT's forces, with a negative curvature along its mode. DFT relaxations from its two sides gave the structures before and after it. Those could stop at 0.05 eV/Å, so either may be a shelf and no true minimum.", "top_above_the_reactants_eV": {"covered": {"rev-vdW-DF2": 0.85, "r²SCAN+rVV10": 0.86, "optB88-vdW": 0.91, "RPBE": 0.99, "range": "0.14 eV, 16% of their mean size (0.06 eV without RPBE)"}, "clean": {"rev-vdW-DF2": 0.3, "r²SCAN+rVV10": 0.27, "optB88-vdW": 0.44, "RPBE": 0.55}}, "top_above_the_free_molecule_eV": {"covered": {"rev-vdW-DF2": 0.14, "r²SCAN+rVV10": -0.15, "optB88-vdW": 0.31, "RPBE": 3.03, "range": "3.18 eV, 350% of their mean size (0.46 eV without RPBE)", "signs": "differ"}, "clean": {"rev-vdW-DF2": -2.67, "r²SCAN+rVV10": -3.17, "optB88-vdW": -2.44, "RPBE": -1.03}}, "rise_of_the_top_from_the_clean_face_eV": {"rev-vdW-DF2": 2.8, "r²SCAN+rVV10": 3.03, "optB88-vdW": 2.74, "RPBE": 4.06, "range": "1.32 eV, 42% of their mean size (0.29 eV without RPBE)", "signs": "agree"}, "entrance": "PET-MAD pressed the molecule through the layer onto the slab and lifted it off in several ways, and DFT relaxed only the highest point of the lowest one or two, with the height of its centre held and springs that keep its bonds from stretching far, which can raise it. A point whose layer then moved by over 0.8 Å is passed over, so the easiest way in may be lower. It lay 3.6 Å from the slab, and at 0.57 eV against the free molecule in rev-vdW-DF2. It was still 1.3 Å above the layer there, so that energy probably comes from bending the molecule or rearranging the layer, which weren't told apart. It may be a real cost of getting ready to bind, or may be the search's. The layer moved by up to 0.3 Å in that relaxation, so a point further in may lie higher.", "rates": {"about": "By transition-state theory, at kT/h over the highest in free energy of the top and the two sides, with no tunnelling, diffusion or count of equivalent paths. Where two fragments meet, a constant is per site, and is to be multiplied by both coverages. The adsorbate's atoms vibrate harmonically on a rigid slab, with imaginary modes and those under 50 cm⁻¹ raised to that, which understates the entropy of what is loosely bound. They leave out the layer's own vibrations and the entropy of its arrangements. The products apart have no energy here, so no rise to them is counted.", "°C": [200, 300, 400], "forward": {"rev-vdW-DF2_zero_point_change_to_the_top_eV": -0.02, "rev-vdW-DF2_prefactor_over_the_top_at_300_°C_per_s": "3.4e+12", "log10_rate_constant_per_s": {"rev-vdW-DF2": [3.7, 5.2, 6.3], "r²SCAN+rVV10": [3.6, 5.2, 6.3], "optB88-vdW": [3.0, 4.7, 5.8], "RPBE": [2.1, 3.9, 5.2], "range": [1.6, 1.3, 1.1], "range_without_RPBE": [0.7, 0.5, 0.5]}}, "from_the_gas": {"about": "Of an ideal gas that is trapped at every collision, and then either leaves or takes this step, on 15 sites a nm². It assumes a free way to where the path begins, which may be a ready hole in the layer, so the real chance may be orders of magnitude lower.", "collisions_per_site_and_s_at_10_Pa": [4600.0, 4200.0, 3800.0], "log10_chance_per_collision_if_the_way_in_is_free": {"rev-vdW-DF2": [-8.1, -7.7, -7.4], "r²SCAN+rVV10": [-5.1, -5.2, -5.3], "optB88-vdW": [-9.9, -9.2, -8.7], "RPBE": [-39.0, -33.2, -29.1], "range": [33.9, 28.0, 23.8], "range_without_RPBE": [4.8, 4.0, 3.4]}}}, "in_rev-vdW-DF2": {"apart": {"IrCl(CO)3*": "Ir to 1 Ir and 1 Si; C to 1 Ir; Cl to 1 Si", "Cl*": "Cl to 1 Si"}, "along_the_path": {"before": {"eV_against_the_top_on_the_structures_mesh": -0.3, "parting_Ir1–Cl8_Å": 2.76, "bonded": "Ir to 1 Ir and 1 Si; C to 1 Ir; C to 1 Si; Cl to 1 Si"}, "top": {"eV_against_the_top_on_the_structures_mesh": 0.0, "parting_Ir1–Cl8_Å": 3.59, "bonded": "Ir to 2 Ir and 1 Si; C to 1 Si; Cl to 1 Si"}, "after": {"eV_against_the_top_on_the_structures_mesh": -0.74, "parting_Ir1–Cl8_Å": 4.3, "bonded": "Ir to 2 Ir and 1 Si; C to 1 Si; Cl to 1 Si"}}, "at_the_top": {"bonds_to_the_slab_Å": {"Ir1–Si(s)": [2.65], "Ir1–Ir(s)": [2.71, 2.87], "C6–Si(s)": [1.98], "Cl8–Si(s)": [2.09]}, "own_bonds_Å": {"Ir1–C2": 1.88, "C2–O3": 1.15, "Ir1–C4": 1.9, "C4–O5": 1.16, "Ir1–C6": 2.02, "C6–O7": 1.18}, "bader_charge_e": -1.07, "bader_charges_e": {"Ir1": 0.41, "C2": 0.98, "O3": -1.07, "C4": 0.92, "O5": -1.08, "C6": 0.5, "O7": -1.03, "Cl8": -0.69}, "work_function_eV": {"the_layer_alone": 5.96, "with_it": 6.01}, "wavenumbers_cm-1": "139i 50 57 69 89 95 114 121 142 162 211 263 319 347 375 416 441 482 492 517 549 1829 1917 2020", "to_the_nearest_spectators_Å": ["O5–Cl(l) 3.08", "C6–Cl(l) 3.11", "C4–Cl(l) 3.13"], "structure_Å": "Ir1 0.00 0.00 1.37; C2 0.92 0.34 2.97; O3 1.47 0.55 3.96; C4 -0.48 -1.83 1.49; O5 -0.52 -2.86 2.03; C6 -1.78 0.81 1.87; O7 -2.34 0.97 2.89; Cl8 0.31 3.51 2.04; Ir(s) -1.27 -1.25 -0.88; Ir(s) 0.33 1.26 -1.00; Si(s) -1.98 0.99 -0.09; Si(s) 0.48 3.51 -0.05; Cl(l) 1.25 -5.38 2.04; Cl(l) -2.96 3.56 1.03; Cl(l) -3.51 -2.35 2.07"}}, "notes": ["The two faces' tops are bound in unlike ways, so their difference includes a change of path.", "In RPBE the reactant lies above the free molecule at this structure, so barriers and rates from that state mean little there."], "doubts": ["Some of these results are doubtful; see the notes after them."], "notes_on_the_results": {"doubts": ["IrCl(CO)3* is 0.21 eV higher in rev-vdW-DF2 in the lowest pose found with no bond past the usual limit.", "In rev-vdW-DF2 1 of 4 starts of IrCl(CO)3* didn't stay as they were. The lowest of those became IrCl(CO)2* + CO*, 0.08 eV above the given state, which may be short-lived.", "On PET-MAD 6 of 56 starts of IrCl(CO)3* broke up, so it may split where it reaches the slab, as most of those starts put it in a ready hole in the layer. Its state is only the lowest that stayed whole.", "In rev-vdW-DF2 3 of 5 starts of IrCl(CO)3* on the clean face didn't stay as they were. The lowest of those became IrCl(CO)2* + CO*, 0.33 eV below the given state, which may be short-lived.", "On PET-MAD 38 of 112 starts of IrCl(CO)3* on the clean face broke up, so it may split as it lands. Its state is only the lowest that stayed whole."]}, "run_times": ["a search for a fragment's layers with the learned potential PET-MAD (120 atoms): 4,595 s on 16 vCPUs (AMD EPYC).", "anneals by molecular dynamics, and relaxations with a learned potential, and not DFT (108 atoms): 112 s on one shared H100.", "relaxations with a learned potential, and not DFT (108 atoms): 1 s on one shared H100.", "rev-vdW-DF2 relaxation of a slab in our DFT code, 5 runs (108 atoms): 113 to 230 s each on 16 vCPUs (AMD EPYC).", "rev-vdW-DF2 single point on a slab in our DFT code, with a search for lower electronic states, 4 runs (108 to 116 atoms): 77 to 822 s each on 16 vCPUs (AMD EPYC, Intel Xeon).", "a search for a fragment's poses with the learned potential PET-MAD (104 atoms): 1,069 s on 16 vCPUs (AMD EPYC).", "a search for a step's saddles with the learned potential PET-MAD, 3 runs (104 to 116 atoms): 993 to 1,443 s each on 16 vCPUs (AMD EPYC, Intel Xeon).", "a search for a fragment's poses among spectators with the learned potential PET-MAD (116 atoms): 937 s on 16 vCPUs (AMD EPYC).", "rev-vdW-DF2 search for a saddle and its ends in our DFT code, with the learned potential PET-MAD choosing the steps, 3 runs (116 atoms): 856 to 2,154 s each on 16 vCPUs (Intel Xeon).", "r²SCAN+rVV10 single point on a slab in our DFT code, with a search for lower electronic states, 2 runs (108 to 116 atoms): 238 to 456 s each on 16 vCPUs (Intel Xeon).", "optB88-vdW single point on a slab in our DFT code, with a search for lower electronic states, 2 runs (108 to 116 atoms): 85 to 110 s each on 16 vCPUs (Intel Xeon).", "RPBE single point on a slab in our DFT code, with a search for lower electronic states, 2 runs (108 to 116 atoms): 28 to 90 s each on 16 vCPUs (AMD EPYC, Intel Xeon).", "rev-vdW-DF2 force constants of an adsorbate by finite differences in our DFT code, 2 runs (116 atoms): 813 to 1,409 s each on 16 vCPUs (Intel Xeon)."]}